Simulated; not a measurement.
{"formula": "La6Ge3I5", "space_group": "C2/m", "property": "electric field gradients and quadrupole couplings", "method": {"name": "r²SCAN+rVV10", "program": "dft", "known_error": "In our tests on 74 crystals, 83 quadrupole couplings of various elements lay typically 10% from the measured ones, and within 25% four times in five, though small ones can be far off."}, "notes": ["The gradients are for atoms at rest. Vzz is the tensor's principal value of largest size. A coupling is the size of eQVzz/h, for the isotope's tabulated quadrupole moment Q (Stone, IAEA, INDC(NDS)-0833, 2021). A site's number counts its element's sites in the structure's order.", "Spin–orbit coupling is left out, which can move the gradients at and beside I. In our tests it moved some heavy elements' by next to nothing, and Bi's in Bi₂Se₃ by over half."], "caution": "Some of these results are doubtful; see the notes after them.", "structure": {"cell": {"a": 19.436, "b": 4.438, "c": 14.962, "beta": 128.15}, "sites": [["La", "4i", 0.0676, 0, 0.7092], ["La", "4i", 0.1837, 0, 0.0523], ["La", "4i", 0.4509, 0, 0.8307], ["Ge", "2a", 0, 0, 0], ["Ge", "4i", 0.3731, 0, 0.1257], ["I", "2d", 0, 0.5, 0.5], ["I", "4i", 0.1311, 0, 0.3803], ["I", "4i", 0.2458, 0, 0.7357]], "relaxed_in": "r²SCAN+rVV10", "starting_structure": "a measured one from the Crystallography Open Database"}, "values": {"sites": {"La1": {"Vzz_1e21_V_per_m2": 3.4, "asymmetry": 0.87, "isotope": "139La", "quadrupole_coupling_size_MHz": 16.9, "highest_NQR_line_MHz": 3.33}, "La2": {"Vzz_1e21_V_per_m2": -8.05, "asymmetry": 0.04, "isotope": "139La", "quadrupole_coupling_size_MHz": 40.1, "highest_NQR_line_MHz": 8.6}, "La3": {"Vzz_1e21_V_per_m2": 2.91, "asymmetry": 0.12, "isotope": "139La", "quadrupole_coupling_size_MHz": 14.5, "highest_NQR_line_MHz": 3.11}, "Ge1": {"Vzz_1e21_V_per_m2": 3.8, "asymmetry": 0.23, "isotope": "73Ge", "quadrupole_coupling_size_MHz": 18.0, "highest_NQR_line_MHz": 2.99}, "Ge2": {"Vzz_1e21_V_per_m2": 2.16, "asymmetry": 0.82, "isotope": "73Ge", "quadrupole_coupling_size_MHz": 10.2, "highest_NQR_line_MHz": 1.61}, "I1": {"Vzz_1e21_V_per_m2": -18.7, "asymmetry": 0.01, "Vzz_axis": "at 89° to its shortest bond (to La)", "isotope": "127I", "quadrupole_coupling_size_MHz": 310, "highest_NQR_line_MHz": 93.1}, "I2": {"Vzz_1e21_V_per_m2": -0.82, "asymmetry": 0.92, "Vzz_axis": "along b", "isotope": "127I", "quadrupole_coupling_size_MHz": 13.6, "highest_NQR_line_MHz": 3.65}, "I3": {"Vzz_1e21_V_per_m2": 6.16, "asymmetry": 0.21, "Vzz_axis": "towards a neighbouring La", "isotope": "127I", "quadrupole_coupling_size_MHz": 102, "highest_NQR_line_MHz": 30.5}}}, "ground_state": {"method": "r²SCAN+rVV10", "program": "dft", "energy_above_hull_meV_per_atom": 0, "magnetic_order": "none"}, "notes_on_the_results": {"notes": ["By Löwdin's projections, I1's p orbital along the axis of Vzz holds 1.88 electrons, and the two across it 1.72 each on average; I2's p orbital along the axis of Vzz holds 1.77 electrons, and the two across it 1.76 each on average; I3's p orbital along the axis of Vzz holds 1.70 electrons, and the two across it 1.77 each on average. These counts move charge from anions to cations, so they compare only between sites with like neighbours, and to about 0.03 electron. In our tests an imbalance of under 0.2 electron followed the gradient poorly.", "At La1, La2, La3, Ge1 and Ge2, a coarser mesh of k-points may change the gradient by up to a quarter, or by 0.04 × 10²¹ V/m² where it is small.", "Where the asymmetry is near 1, Vzz's sign and axis say little."]}, "run_times": {"this_property": ["r²SCAN+rVV10 single point with electric field gradients, 2 runs (14 atoms): 29 s (225 k-points) and 41 s (432 k-points) on 16 vCPUs (AMD EPYC).", "r²SCAN+rVV10 single point (14 atoms, 225 k-points): 40 s on 16 vCPUs (AMD EPYC).", "Together these used 29 vCPU-minutes."]}}